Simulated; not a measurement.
{"formula": "Hf4ZnN2", "space_group": "Cmcm", "property": "plasma frequency and Fermi velocity", "method": {"name": "r²SCAN", "program": "The DFT code and BoltzTraP2 26.3.1", "known_error": "In our tests on 28 metals, its plasma frequencies missed the measured ones by 13% in the median and were mostly too high, most of all in the magnets Fe and FeSn, at 1.7 and 2.6 times the measured."}, "notes": ["BoltzTraP2 interpolated the bands from 190 irreducible k-points. The sums over the Fermi surface are at 300 K, without spin–orbit coupling. The plasma frequency is Drude's, unscreened. All electrons are taken to have one mean free path λ, which isn't calculated. Correlations that make electrons heavier are left out."], "structure": {"cell": {"a": 3.303, "b": 11.042, "c": 11.413}, "sites": [["Hf", "4a", 0, 0, 0], ["Hf", "4c", 0, 0.4229, 0.25], ["Hf", "8f", 0, 0.2618, 0.6072], ["Zn", "4c", 0, 0.1107, 0.25], ["N", "8f", 0, 0.3668, 0.0611]], "relaxed_in": "r²SCAN", "starting_structure": "a calculated one from the Alexandria database"}, "values": {"plasma_frequency_eV": 3.6, "rms_fermi_velocity_1e5_m_per_s": 5.35, "resistivity_times_mean_free_path_1e-16_ohm_m2": 20.8, "lowest_plasma_frequency_eV": 2.74, "highest_plasma_frequency_eV": 4.61, "resistivity_times_mean_free_path_along_best_axis_1e-16_ohm_m2": 12.2, "resistivity_times_mean_free_path_along_worst_axis_1e-16_ohm_m2": 34.5}, "ground_state": {"method": "r²SCAN", "program": "dft", "energy_above_hull_meV_per_atom": 10, "magnetic_order": "none"}, "notes_on_the_results": {"notes": ["The plasma frequency is 4.61 eV along a, 3.19 along c and 2.74 along b, with a root mean square of 3.60. On their own k-mesh, these sums have 0.26 states per eV and atom at the Fermi level.", "The resistivity times λ is 12.2 × 10⁻¹⁶ Ω m² along a, 29.6 along c and 34.5 along b, with a harmonic mean of 20.8."]}, "run_times": {"this_property": ["r²SCAN single point with band energies, 3 runs (14 atoms, 240 k-points): from 16 s (bands at 90 k-points) to 28 s (bands at 320 k-points) on 16 vCPUs (AMD EPYC), summing to 65 s.", "BoltzTraP2, band interpolation and Boltzmann transport, 2 runs (14 atoms, 7 bands): 4 s (90 irreducible k-points) and 5 s (190 irreducible k-points) on 4 vCPUs (Intel Xeon).", "Together these used 18 vCPU-minutes."]}}